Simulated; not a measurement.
{"formula": "YNiSn2", "space_group": "Cmcm", "property": "Bader charges", "method": {"name": "r²SCAN, with Bader's analysis of the density", "program": "our DFT code", "known_error": "In our tests on over 100 crystals, our DFT code's and VASP's mean charges of an element differed by 0.01 e in the median, and by about 0.3 e at most, in perchlorates, where our DFT code's match a calculation with all the electrons."}, "notes": ["Sites are numbered by element in the order of the structure's list, and are given only where an element's atoms differ by 0.05 e or more.", "A Bader charge is not an oxidation state: in a salt it's usually smaller, and in an alloy it also counts how the atoms share the space.", "Our own script averages the atoms' charges, and gives any maximum of the density on a bond between two like atoms of a non-metal or metalloid to those atoms.", "Electrons between the atoms, as in an electride, count as an atom's unless the density has a maximum there.", "The values leave out spin–orbit coupling."], "caution": "The crystal's structure or ground state is in some doubt; see the notes after the results.", "structure": {"cell": {"a": 4.276, "b": 18.65, "c": 4.387}, "sites": [["Y", "4c", 0, 0.1101, 0.25], ["Ni", "4c", 0, 0.3234, 0.25], ["Sn", "4c", 0, 0.4537, 0.25], ["Sn", "4c", 0, 0.7483, 0.25]], "relaxed_in": "r²SCAN", "starting_structure": "a guess, made by putting other elements into a known structure and scaling its cell"}, "values": {"mean_charges_e": {"Y": 1.67, "Ni": -0.76, "Sn": -0.46}, "charges_of_unlike_sites_e": {"Sn1": -0.81, "Sn2": -0.1}, "mean_basin_volumes_Å3": {"Y": 17.5, "Ni": 16.9, "Sn": 26.5}}, "ground_state": {"method": "r²SCAN", "program": "our DFT code", "energy_above_hull_meV_per_atom": 60, "magnetic_order": "none"}, "notes_on_the_results": {"notes": ["The remaining notes are on the crystal's structure and ground state.", "The crystal lies 60 meV per atom above another structure of this formula, one from the Materials Project in space group Pnma."]}, "run_times": {"this_property": ["Our DFT code, r²SCAN single point with Bader charges (8 atoms, 560 k-points): 52 s on 4 vCPUs (Intel Xeon)."]}}